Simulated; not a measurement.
{"formula": "BaMg2In4Ga", "space_group": "R-3m", "property": "Bader charges", "method": {"name": "r²SCAN, with Bader's analysis of the density", "program": "our DFT code", "known_error": "In our tests on over 100 crystals, our DFT code's and VASP's mean charges of an element differed by 0.01 e in the median, and by about 0.3 e at most, in perchlorates, where our DFT code's match a calculation with all the electrons."}, "notes": ["Sites are numbered by element in the order of the structure's list, and are given only where an element's atoms differ by 0.05 e or more.", "A Bader charge is not an oxidation state: in a salt it's usually smaller, and in an alloy it also counts how the atoms share the space.", "Our own script averages the atoms' charges, and gives any maximum of the density on a bond between two like atoms of a non-metal or metalloid to those atoms.", "Electrons between the atoms, as in an electride, count as an atom's unless the density has a maximum there."], "values": {"mean_charges_e": {"Ba": 1.21, "Mg": 1.31, "In": -0.89, "Ga": -0.26}, "charges_of_unlike_sites_e": {"In1": -0.66, "In2": -1.13}, "mean_basin_volumes_Å3": {"Ba": 31.2, "Mg": 10.6, "In": 36.5, "Ga": 21.5}}, "structure": {"cell": {"a": 5.091, "c": 29.379}, "sites": [["Ba", "3a", 0, 0, 0], ["Mg", "6c", 0, 0, 0.2353], ["In", "6c", 0, 0, 0.1301], ["In", "6c", 0, 0, 0.4053], ["Ga", "3b", 0, 0, 0.5]], "relaxed_in": "r²SCAN", "starting_structure": "a calculated one from the Alexandria database"}, "ground_state": {"method": "r²SCAN", "program": "our DFT code", "energy_above_hull_meV_per_atom": 144, "magnetic_order": "none"}, "run_times": {"this_property": ["Our DFT code, r²SCAN single point with Bader charges (8 atoms, 400 k-points): 23 s on 4 vCPUs (Intel Xeon)."]}}